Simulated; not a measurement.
{"formula": "Sr5Np5O19", "space_group": "P1", "property": "orbital make-up of the electronic states", "method": {"name": "r²SCAN+U (U = 1 eV on Np), with Löwdin's projections of the states", "program": "dft", "known_error": "We haven't tested it with a U on an f shell, and without a U another choice of orbitals often changes a share by 10 to 60% of itself, and typically moves a centre by 0.1 eV, or by 0.3 for an early metal's d and 0.7 for a metal's p."}, "notes": ["The DFT code projects the states on free atoms' orbitals, made orthogonal by Löwdin's method, and our own script averages over energy, so counts and shares are approximate.", "A shell's centre is the mean energy of the middle 80% of its filled states, over all its element's atoms, and its marks are the means around their 10% and 90% points. Its count includes its share of the bonds, so a formally empty shell has one too.", "What a shell has below the lowest energy that is counted, as in the 2s bands of N, O and F, is left out, so its count can be short.", "Energies are from the valence-band top, and states are counted down to −12 eV. A shell may have gaps between its marks, so its centre is a mean and needn't be a level. Weight in a distant band can pull a mark far out, and the centre too.", "The U lowers the filled states of the shell that it acts on and raises the empty ones, so these figures depend on its size.", "In reality the 5f states of Np are much changed by spin–orbit coupling and by correlation, which are left out, so their figures are only a rough guide.", "The shares of the highest filled and the lowest empty state are means over any states that are degenerate with them. Those within 0.3 eV can differ, since a flatter band nearby can outweigh that state.", "The rest of the states lies in shells that aren't named, such as most elements' outer s, or in no orbital, as between the atoms. Most metals' empty p shells aren't projected on, so their neighbours' counts and shares take in part of that weight.", "The empty d shell of Sr is projected on for the shares, and not for the counts.", "The d shells of Sr and Np are wide enough to take in part of the neighbours' states, so their weight in the filled states can be too high.", "The remaining notes are on the crystal's structure and ground state.", "The ground state's moments on neptunium are the spins alone, without the orbital moments that spin–orbit coupling brings. The real moments on neptunium, and their order, may be quite different, or they may vanish.", "With spin–orbit coupling a gap in r²SCAN+U is usually too narrow, so it needn't be nearer the real one than the gap without.", "r²SCAN+U can choose the wrong magnetic order, or give one to a crystal that really has none."], "caution": "The crystal's structure or ground state is in some doubt; see the notes after the results.", "structure": {"cell": {"a": 7.02, "b": 7.613, "c": 8.573, "alpha": 99.32, "beta": 98.08, "gamma": 107.83}, "sites": [["Sr", "1a", 0, 0, 0], ["Sr", "1a", 0.1728, 0.3894, 0.4111], ["Sr", "1a", 0.4002, 0.7972, 0.8195], ["Sr", "1a", 0.588, 0.1909, 0.2176], ["Sr", "1a", 0.7827, 0.5867, 0.6087], ["Np", "1a", 0.192, 0.8994, 0.4278], ["Np", "1a", 0.3918, 0.2949, 0.8122], ["Np", "1a", 0.5796, 0.692, 0.2121], ["Np", "1a", 0.7869, 0.091, 0.6108], ["Np", "1a", 0.9822, 0.4785, 0.0033], ["O", "1a", 0.0332, 0.6869, 0.8921], ["O", "1a", 0.0561, 0.2491, 0.8369], ["O", "1a", 0.1244, 0.1185, 0.5717], ["O", "1a", 0.1501, 0.7102, 0.5595], ["O", "1a", 0.1568, 0.6564, 0.2364], ["O", "1a", 0.2209, 0.0719, 0.2806], ["O", "1a", 0.3419, 0.547, 1.0025], ["O", "1a", 0.3622, 0.1079, 0.9496], ["O", "1a", 0.4262, 0.4849, 0.6799], ["O", "1a", 0.4577, 0.0549, 0.6414], ["O", "1a", 0.5106, 0.4948, 0.3386], ["O", "1a", 0.526, 0.9161, 0.3724], ["O", "1a", 0.661, 0.8864, 0.086], ["O", "1a", 0.7047, 0.5084, 0.0797], ["O", "1a", 0.7414, 0.3467, 0.7967], ["O", "1a", 0.749, 0.89, 0.7331], ["O", "1a", 0.8268, 0.2891, 0.4824], ["O", "1a", 0.8542, 0.8083, 0.3883], ["O", "1a", 0.9351, 0.2832, 0.1288]], "relaxed_in": "r²SCAN+U (U = 1 eV on Np)", "starting_structure": "a guess, made by putting other elements into another crystal's structure, and relaxing or resizing it with learned potentials"}, "values": {"filled_shells": {"Np 6d": {"electrons_per_atom": 1.6, "centre_eV": -3.88, "lower_mark_eV": -4.6, "upper_mark_eV": -2.4}, "Np 5f": {"electrons_per_atom": 3.6, "centre_eV": -1.82, "lower_mark_eV": -3.4, "upper_mark_eV": -0.2}, "O 2p": {"electrons_per_atom": 4.7, "centre_eV": -2.8, "lower_mark_eV": -4.3, "upper_mark_eV": -1.2}}, "shares_within_0.3_eV_of_the_valence_band_top_percent": {"Np 5f": 72, "O 2p": 25, "Np 6d": 1, "Sr 4d": 1, "the rest": 2}, "shares_within_0.3_eV_of_the_conduction_band_bottom_percent": {"Np 5f": 85, "O 2p": 11, "Np 6d": 1, "the rest": 2}, "shares_of_the_highest_filled_state_percent": {"Np 5f": 67, "O 2p": 29, "Np 6d": 1, "the rest": 2}, "shares_of_the_lowest_empty_state_percent": {"Np 5f": 86, "O 2p": 10, "Np 6d": 1, "Sr 4d": 1, "the rest": 2}}, "ground_state": {"method": "r²SCAN+U", "program": "dft", "energy_above_hull_meV_per_atom": 23, "magnetic_order": "antiferromagnetic"}, "notes_on_the_results": {"notes": ["The remaining notes are on the crystal's structure and ground state.", "Learned potentials relaxed some other structures of this formula and put them higher, and DFT didn't calculate them, so one may still be lower.", "The electrons with a U may settle in several states, and this is the lowest that a search found in this cell.", "The ground state's band edges weren't searched for again with spin–orbit coupling, so its gap with that may be too wide."]}, "run_times": {"this_property": ["r²SCAN+U single point with density of states, 2 runs (58 atoms, 48 k-points, 288-point k-mesh for the density of states, spin-polarised): 60 min to 2.1 h each on 16 vCPUs (Intel Xeon).", "Of these, the runs added for the analysis of the shells (methods run: r²SCAN+U) used 16 vCPU-hours.", "Of these, the runs added for the analysis of the band edges (methods run: r²SCAN+U) used 34 vCPU-hours.", "A calculation may also rest on runs that weren't added for it."]}}